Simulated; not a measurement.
{"formula": "GdAu", "space_group": "Cmcm", "property": "surface energy and work function", "of": {"face": "(1 1 0)", "termination": "Au, with Gd at 0.98 Å beneath it as cut"}, "method": {"name": "r²SCAN on a slab", "program": "dft", "known_error": "In our r²SCAN tests on four faces of Fe and Ni, work functions were 0.25 to 1.0 eV too low, and Fe's mean surface energy matched measurement; other magnets' are untested."}, "notes": ["The slab was started in the crystal's magnetic order, and no other was tried at the face.", "The surface stress is rough: in our test on one face of a metal, it went from 0.8 to 1.9 N/m with the mesh and the thickness.", "The moments are sizes, for each element's outermost atoms, however deep those lie. Each is within a sphere whose radius is about 0.4 of its atom's shortest bond, so a change in that bond at the face changes the value by that alone.", "The cut breaks 22.0 Gd–Au (3.05 to 3.15 Å), 7.3 Au–Au (3.05 Å) and 7.3 Gd–Gd (3.80 Å) bonds per nm², for the two new faces together.", "The slab is bare and stoichiometric. A learned potential (PET-OMat, with Tb for Gd) chose its cut and starting positions, from which r²SCAN relaxed it. A reconstruction may have been missed, and no other thickness was tried.", "The values leave out spin–orbit coupling.", "The remaining notes are on the crystal's structure and ground state.", "r²SCAN can choose the wrong magnetic order in a metal."], "values": {"surface_energy_J_per_m2": 1.13, "work_function_eV": 3.78, "tensile_surface_stress_averaged_over_directions_N_per_m": 0.9, "outer_atoms_move_out_from_slab_middle_A": {"Au": -0.2}, "moment_within_spheres_of_topmost_atoms_μB": {"Gd": 7.18}, "their_moment_within_spheres_in_the_crystal_μB": {"Gd": 7.14}}, "structure": {"cell": {"a": 3.795, "b": 11.088, "c": 4.653}, "sites": [["Gd", "4c", 0, 0.1381, 0.25], ["Au", "4c", 0, 0.4113, 0.25]], "relaxed_in": "r²SCAN", "starting_structure": "a calculated one from the Open Quantum Materials Database", "slab": {"atoms": 12, "thickness_A": 10.8, "surface_cell": {"a": 4.65, "b": 5.86, "gamma": 90.0}}}, "ground_state": {"method": "r²SCAN", "program": "dft", "energy_above_hull_meV_per_atom": 0, "magnetic_order": "antiferromagnetic"}, "run_times": {"this_property": ["The learned potential PET-OMat, first guess at the structure, which DFT may not use (4 atoms): 9 s on 4 vCPUs (Intel Xeon).", "The learned potential PET-OMat, screening and relaxations of candidate slabs, 3 runs (at most 96 atoms): from 19 s (1 face) to 74 s (13 faces) on 16 vCPUs, summing to 1.9 min.", "r²SCAN relaxation in a fixed cell (12 atoms, 80 k-points, spin-polarised, cell with vacuum, 4 steps): 2.1 min on 4 vCPUs (Intel Xeon 6975P-C).", "r²SCAN relaxation in a fixed cell, 2 runs (12 atoms, spin-polarised, cell with vacuum): 42 s (100 k-points, 4 steps) and 1.7 min (56 k-points, 5 steps) on 16 vCPUs.", "r²SCAN single point, 3 runs (spin-polarised): from 75 s (4 atoms, 2,160 k-points) to 5.8 min (4 atoms, 2,280 k-points) on 4 vCPUs, summing to 11 min.", "r²SCAN single point, 3 runs (spin-polarised): from 32 s (4 atoms, 3,150 k-points) to 2.1 min (12 atoms, 225 k-points, cell with vacuum) on 16 vCPUs, summing to 3.2 min.", "Together these used 2.9 vCPU-hours.", "These runs were for 3 cuts of its faces together."]}}